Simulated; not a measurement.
{"material": "AuSn on BAs(110)", "family": "metallic compounds on III–V and II–VI semiconductors", "design": {"semiconductor": "BAs", "face": "(110)", "contact": "AuSn"}, "name": "AuSn on BAs(110)", "semiconductor": "BAs", "semiconductor_face": "(110)", "contact": "AuSn", "contact_structure": "relaxed from COD 1510301", "contact_space_group": "P6_3/mmc", "spin": "none, so any magnetic order is left out", "terminating_element": null, "segregated_element": null, "method": "Periodic cells of alternating semiconductor and contact, each with two interfaces and its own orientation of the contact, which takes the strain. The learned potential PET-MAD chose each cell's endings and arrangement. Our DFT code then relaxed all but the semiconductor's middle in r²SCAN (PAW, 480 eV). A barrier joins r²SCAN's Fermi level to the bulk's HSE06 band edges through the electrostatic potential in that middle, with spin–orbit coupling in the valence edge. It and the interface energy are means of the cell's two interfaces. The interface energy is against the bulk semiconductor and the strained contact, whose strain energy is the learned potential's, at the chemical potentials given, which are in the middle of any range that is left free, and against the pure element for any added atoms. That with no reservoir has each cell at the potentials that favour it least, of those that the two crystals allow. A relaxation has settled once its forces are under 0.12 eV/Å and the next step promises under 0.03 eV, or once they are under 0.35 eV/Å and two steps have gained under 0.03 eV.", "check_against_measurements": {"summary": "This method failed its comparison with measurements on such contacts. Against 47 published barriers of cleanly laid contacts on III–V crystals, nearly all pure metals and two on an antimony-covered face, it was 0.30 eV off (root mean square), and 0.19 eV too low on average. The difference between two contacts on one crystal was 0.22 eV off, which is worse than the 0.17 eV of predicting none, though the difference between two semiconductors under one metal did beat that. These compounds, the ordered alloys and interface energies are unchecked. So these values are this method's, and aren't known to be a real contact's.", "properties": {}}, "notes": ["with one cell, the barrier is that of the arrangement found, and another search could give a different one", "arsenic's chemical potential is against its layers as r²SCAN relaxed them, which lie much further apart than in grey arsenic", "every interface is clean and at 0 K; the search lets the outer 3 to 4 Å of each crystal mix, which for a reactive metal can take up most or all of the contact, as that may be only 11 Å thick", "the search is short and can miss the lowest arrangement, and the barriers have no image lowering or band bending", "the k-mesh is shifted to leave out the zone's centre, so states at a band's very edge aren't sampled; a negative barrier means that the Fermi level lies in the band, and its size is rough", "VASP supplied the band edges' small steps from the k-mesh to the true extrema, and the spin–orbit shift"], "caution": "Some of these results are doubtful; see the notes after them.", "electron_barrier_eV": 1.44, "hole_barrier_eV": 0.32, "hse06_band_gap_eV": 1.76, "interface_energy_J_per_m2": 1.12, "interface_energy_with_no_reservoir_J_per_m2": 1.28, "values_are": "means over the cells", "cells_without_a_result": 0, "barrier_standard_error_eV": 0.14, "barrier_standard_error_is": "from the 0.14 eV by which such a contact's cells usually scatter", "chemical_potentials_against_the_elements_eV": {"B": -0.1, "As": -0.1, "Au": -0.19, "Sn": -0.19}, "cells": [{"contact_face": "(10-10)", "contact_strains_percent": [4.5, -4.8], "area_angstrom2": 48.6, "formula": "As39Au12B37Sn16", "electron_barrier_eV": 1.44, "hole_barrier_eV": 0.32, "interface_energy_J_per_m2": 1.12, "depth_of_the_deepest_atom_whose_bonding_differs_from_the_bulks_angstrom": 3.4, "k_mesh": [4, 4, 1], "largest_force_eV_per_angstrom": 0.062, "relaxation_settled": true, "thickest_mixed_layer_angstrom": 0.0, "contact_atoms": 28, "contact_atoms_over_3.6_angstrom_from_the_semiconductors": 20, "structure_from_the_learned_potential": {"lattice_angstrom": [[3.384, 4.786, 0.0], [-6.769, 4.786, 0.0], [-5.086, -0.003, 35.356]], "species": ["Au", "Au", "Au", "Au", "Sn", "Sn", "Sn", "Sn", "As", "As", "B", "As", "B", "As", "B", "As", "B", "B", "As", "B", "As", "B", "As", "As", "B", "As", "B", "As", "B", "B", "As", "B", "As", "B", "As", "B", "As", "B", "As", "B", "As", "B", "As", "B", "As", "B", "As", "B", "As", "B", "As", "B", "As", "B", "As", "B", "As", "B", "As", "B", "As", "B", "As", "B", "As", "B", "As", "B", "As", "B", "As", "B", "As", "As", "B", "B", "As", "B", "As", "B", "As", "B", "As", "As", "Sn", "Sn", "Sn", "Sn", "Au", "Au", "Au", "Au", "Sn", "Sn", "Sn", "Sn", "Au", "Au", "Au", "Au", "Sn", "Sn", "Sn", "Sn"], "cartesian_positions_angstrom": [[-2.224, 1.984, -15.676], [-5.536, 4.387, -15.7], [-3.834, 6.674, -15.643], [-0.604, 4.499, -15.395], [0.379, 2.034, -14.263], [-3.199, 4.154, -14.21], [-3.168, 8.051, -13.429], [0.045, 4.702, -12.634], [-1.399, 1.456, -12.012], [-1.906, 6.251, -11.923], [-3.386, 4.835, -11.901], [-5.084, 5.955, -11.824], [0.006, 0.003, -11.71], [-3.363, 3.598, -10.229], [-1.671, 2.396, -10.17], [0.009, 3.579, -10.137], [-1.696, 7.224, -10.129], [1.687, 2.377, -10.12], [-3.409, 8.385, -10.068], [-3.371, 4.784, -8.495], [-1.694, 1.205, -8.472], [0.008, 4.801, -8.466], [-1.684, 5.989, -8.472], [-5.072, 5.967, -8.442], [-0.01, 0.011, -8.41], [-3.38, 3.594, -6.787], [-1.694, 2.399, -6.778], [0.004, 3.591, -6.775], [-1.688, 7.18, -6.772], [1.696, 2.39, -6.76], [-3.384, 8.375, -6.744], [-3.383, 4.786, -5.084], [-1.688, 5.984, -5.078], [-0.0, 0.001, -5.065], [-5.077, 5.982, -5.071], [0.002, 4.786, -5.079], [-1.691, 1.201, -5.08], [-1.692, 7.18, -3.384], [-3.384, 3.59, -3.384], [-5.077, 7.18, -3.384], [-3.384, 8.376, -3.384], [-1.692, 2.393, -3.384], [0.0, 3.59, -3.384], [-3.384, 4.786, -1.692], [-1.692, 5.983, -1.692], [-6.769, 4.786, -1.692], [-5.077, 5.983, -1.692], [0.0, 4.786, -1.692], [-1.692, 1.197, -1.692], [-1.692, 7.18, 0.0], [-3.384, 3.59, 0.0], [1.692, 2.393, 0.0], [-3.384, 8.376, 0.0], [-1.692, 2.393, 0.0], [0.0, 3.59, 0.0], [-3.384, 4.786, 1.692], [-1.692, 5.983, 1.692], [0.0, 0.0, 1.692], [-5.077, 5.983, 1.692], [0.0, 4.786, 1.692], [1.692, 5.983, 1.692], [-1.692, 7.18, 3.384], [-3.384, 3.59, 3.384], [-5.077, 7.18, 3.384], [-3.384, 8.376, 3.384], [-1.692, 2.393, 3.384], [0.0, 3.59, 3.384], [-3.377, 4.777, 5.1], [-1.691, 5.986, 5.082], [-0.016, 0.012, 5.038], [-5.076, 5.964, 5.062], [0.001, 4.797, 5.078], [-1.7, 1.203, 5.085], [-3.418, 8.382, 6.691], [-1.704, 7.221, 6.742], [1.679, 2.374, 6.739], [-0.0, 3.574, 6.749], [-1.681, 2.391, 6.784], [-3.37, 3.595, 6.837], [-0.006, 0.002, 8.33], [-5.095, 5.953, 8.444], [-3.398, 4.832, 8.508], [-1.916, 6.245, 8.535], [-1.41, 1.459, 8.632], [0.036, 4.698, 9.239], [-3.165, 8.049, 10.049], [-3.199, 4.146, 10.816], [0.385, 2.028, 10.884], [-0.596, 4.492, 11.999], [-3.831, 6.671, 12.262], [-2.221, 1.983, 12.294], [-5.53, 4.383, 12.316], [-1.337, 6.73, 13.571], [2.01, 4.375, 13.481], [-4.687, 5.583, 14.719], [-1.256, 3.252, 14.632], [-0.482, 0.799, 15.932], [-3.82, 3.185, 15.981], [1.258, 3.186, 15.983], [-2.174, 5.585, 16.035], [-2.952, 8.031, 17.337], [0.39, 5.584, 17.255], [0.343, 1.952, 18.396], [-3.076, 4.376, 18.488]]}, "structure_relaxed_in_r2scan": {"lattice_angstrom": [[3.384, 4.786, 0.0], [-6.769, 4.786, 0.0], [-5.101, -0.008, 35.38]], "species": ["Au", "Au", "Au", "Au", "Sn", "Sn", "Sn", "Sn", "As", "As", "B", "As", "B", "As", "B", "As", "B", "B", "As", "B", "As", "B", "As", "As", "B", "As", "B", "As", "B", "B", "As", "B", "As", "B", "As", "B", "As", "B", "As", "B", "As", "B", "As", "B", "As", "B", "As", "B", "As", "B", "As", "B", "As", "B", "As", "B", "As", "B", "As", "B", "As", "B", "As", "B", "As", "B", "As", "B", "As", "B", "As", "B", "As", "As", "B", "B", "As", "B", "As", "B", "As", "B", "As", "As", "Sn", "Sn", "Sn", "Sn", "Au", "Au", "Au", "Au", "Sn", "Sn", "Sn", "Sn", "Au", "Au", "Au", "Au", "Sn", "Sn", "Sn", "Sn"], "cartesian_positions_angstrom": [[-2.216, 2.004, -15.631], [-5.516, 4.388, -15.723], [-3.837, 6.715, -15.658], [-0.536, 4.426, -15.472], [0.455, 2.033, -14.202], [-3.215, 4.177, -14.198], [-3.113, 8.069, -13.432], [0.035, 4.68, -12.648], [-1.422, 1.438, -12.012], [-1.895, 6.241, -11.911], [-3.394, 4.851, -11.886], [-5.107, 5.932, -11.781], [-0.004, -0.003, -11.698], [-3.368, 3.602, -10.212], [-1.683, 2.398, -10.164], [0.002, 3.577, -10.13], [-1.699, 7.227, -10.119], [1.68, 2.378, -10.098], [-3.42, 8.378, -10.058], [-3.376, 4.788, -8.486], [-1.698, 1.206, -8.469], [0.0, 4.801, -8.459], [-1.688, 5.993, -8.466], [-5.079, 5.967, -8.432], [-0.017, 0.01, -8.406], [-3.383, 3.594, -6.783], [-1.697, 2.398, -6.775], [-0.0, 3.592, -6.77], [-1.693, 7.181, -6.767], [1.691, 2.389, -6.752], [-3.389, 8.376, -6.741], [-3.385, 4.786, -5.082], [-1.69, 5.985, -5.077], [-0.003, 0.001, -5.063], [-5.078, 5.982, -5.068], [-0.0, 4.786, -5.075], [-1.694, 1.201, -5.079], [-1.692, 7.18, -3.384], [-3.384, 3.59, -3.384], [-5.077, 7.18, -3.384], [-3.384, 8.376, -3.384], [-1.692, 2.393, -3.384], [0.0, 3.59, -3.384], [-3.384, 4.786, -1.692], [-1.692, 5.983, -1.692], [-6.769, 4.786, -1.692], [-5.077, 5.983, -1.692], [0.0, 4.786, -1.692], [-1.692, 1.197, -1.692], [-1.692, 7.18, 0.0], [-3.384, 3.59, 0.0], [1.692, 2.393, 0.0], [-3.384, 8.376, 0.0], [-1.692, 2.393, 0.0], [0.0, 3.59, 0.0], [-3.384, 4.786, 1.692], [-1.692, 5.983, 1.692], [0.0, 0.0, 1.692], [-5.077, 5.983, 1.692], [0.0, 4.786, 1.692], [1.692, 5.983, 1.692], [-1.692, 7.18, 3.384], [-3.384, 3.59, 3.384], [-5.077, 7.18, 3.384], [-3.384, 8.376, 3.384], [-1.692, 2.393, 3.384], [0.0, 3.59, 3.384], [-3.378, 4.783, 5.095], [-1.689, 5.988, 5.081], [-0.018, 0.013, 5.038], [-5.08, 5.965, 5.057], [-0.002, 4.797, 5.075], [-1.702, 1.205, 5.084], [-3.423, 8.376, 6.684], [-1.703, 7.224, 6.734], [1.677, 2.377, 6.72], [-0.002, 3.573, 6.746], [-1.689, 2.397, 6.778], [-3.373, 3.6, 6.824], [-0.011, -0.005, 8.322], [-5.114, 5.929, 8.4], [-3.4, 4.848, 8.5], [-1.898, 6.235, 8.524], [-1.429, 1.436, 8.627], [0.031, 4.674, 9.26], [-3.111, 8.062, 10.051], [-3.224, 4.168, 10.81], [0.45, 2.028, 10.823], [-0.552, 4.421, 12.079], [-3.845, 6.71, 12.276], [-2.226, 1.992, 12.237], [-5.519, 4.381, 12.342], [-1.326, 6.718, 13.572], [1.995, 4.382, 13.471], [-4.654, 5.604, 14.728], [-1.246, 3.247, 14.649], [-0.466, 0.81, 15.886], [-3.801, 3.196, 15.936], [1.274, 3.199, 16.054], [-2.157, 5.595, 16.102], [-2.94, 8.032, 17.338], [0.42, 5.603, 17.268], [0.351, 1.935, 18.42], [-3.093, 4.381, 18.516]]}}], "notes_on_the_results": {"notes": ["in cell 1 the two interfaces together are rich in the semiconductor's anions, as the search could choose among a face's endings and add atoms; a real contact with fewer to draw on could have another barrier", "the search could add or remove atoms at the chemical potentials given, as if from a reservoir, and the interface energy includes what that gained; had the two crystals been their only source, with pure elements left over, the same cells would give 1.28 J/m², or less if those elements reacted in turn"]}, "run_times": ["structure search with the learned potential PET-MAD (104 atoms): 558 s on 16 vCPUs (AMD EPYC).", "r²SCAN relaxation in our DFT code (104 atoms): 61 s on 16 vCPUs (AMD EPYC).", "r²SCAN single point in our DFT code (104 atoms): 212 s on 16 vCPUs (AMD EPYC)."]}